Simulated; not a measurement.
{"formula": "La3Mg2Al", "space_group": "P-3m1", "property": "electric field gradients and quadrupole couplings", "method": {"name": "r²SCAN", "program": "dft", "known_error": "In our tests on 74 crystals, 83 quadrupole couplings of various elements lay typically 10% from the measured ones, and within 25% four times in five, though small ones can be far off."}, "notes": ["The gradients are for atoms at rest. Vzz is the tensor's principal value of largest size. A coupling is the size of eQVzz/h, for the isotope's tabulated quadrupole moment Q (Stone, IAEA, INDC(NDS)-0833, 2021). A site's number counts its element's sites in the structure's order."], "caution": "Some of these results are doubtful; see the notes after them.", "structure": {"cell": {"a": 5.533, "c": 6.777}, "sites": [["La", "1a", 0, 0, 0], ["La", "2d", "1/3", "2/3", 0.345], ["Mg", "2d", "1/3", "2/3", 0.8468], ["Al", "1b", 0, 0, 0.5]], "relaxed_in": "r²SCAN", "starting_structure": "a calculated one from the Alexandria database"}, "values": {"sites": {"La1": {"Vzz_1e21_V_per_m2": -5.57, "asymmetry": 0.0, "isotope": "139La", "quadrupole_coupling_size_MHz": 27.8, "highest_NQR_line_MHz": 5.95}, "La2": {"Vzz_1e21_V_per_m2": 2.68, "asymmetry": 0.0, "isotope": "139La", "quadrupole_coupling_size_MHz": 13.4, "highest_NQR_line_MHz": 2.86}, "Mg": {"Vzz_1e21_V_per_m2": 0.08, "asymmetry": 0.0, "isotope": "25Mg", "quadrupole_coupling_size_MHz": 0.372, "highest_NQR_line_MHz": 0.112}, "Al": {"Vzz_1e21_V_per_m2": -0.11, "asymmetry": 0.0, "Vzz_axis": "along c (towards a neighbouring La)", "isotope": "27Al", "quadrupole_coupling_size_MHz": 0.396, "highest_NQR_line_MHz": 0.119}}}, "ground_state": {"method": "r²SCAN", "program": "dft", "energy_above_hull_meV_per_atom": 25, "magnetic_order": "none"}, "notes_on_the_results": {"notes": ["By Löwdin's projections, Al's p orbital along the axis of Vzz holds 0.84 electrons, and the two across it 0.80 each on average. These counts move charge from anions to cations, so they compare only between sites with like neighbours, and to about 0.03 electron. In our tests an imbalance of under 0.2 electron followed the gradient poorly.", "At La1, La2 and Mg, a coarser mesh of k-points may change the gradient by up to a quarter, or by 0.04 × 10²¹ V/m² where it is small."]}, "run_times": {"this_property": ["r²SCAN single point with electric field gradients (6 atoms, 2,304 k-points): 11 s on 16 vCPUs (AMD EPYC).", "r²SCAN single point with electric field gradients (6 atoms, 1,152 k-points): 18 s on 4 vCPUs (AMD EPYC).", "r²SCAN single point (6 atoms, 486 k-points): 12 s on 4 vCPUs (AMD EPYC).", "Together these used 4.9 vCPU-minutes."]}}